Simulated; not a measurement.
{"formula": "NaH6TeO6F", "space_group": "R3", "property": "dielectric response", "method": {"name": "r²SCAN perturbation theory for the field, and r²SCAN+rVV10 finite displacements for the vibrations, at 0 K", "program": "dft"}, "notes": ["Any group that turns in the real crystal, and would add to the static permittivity, is held here in one orientation.", "The indices and the reflectance, at normal incidence, hold well below the gap and above the vibrations, and the polarisability is by Clausius and Mossotti's relation. A single permittivity is a mean over directions, and the single index and the reflectance follow from the mean electronic permittivity. The principal indices are listed lowest first, and the birefringence is their spread.", "Tensors have x along a and y in the plane of a and b, and a Born tensor is that of the atom at its site's listed position, with a row for each direction of the field. An element's sites are numbered in the structure's order.", "The listed frequencies are harmonic, at Γ and transverse, with each degenerate set given once. Stability away from Γ wasn't calculated.", "The static permittivity is for a cell that keeps its shape, so it leaves out any part from a piezoelectric strain.", "The values leave out spin–orbit coupling.", "The remaining notes are on the crystal's structure and ground state.", "The gap in r²SCAN+rVV10 is typically 20 to 30% too narrow, by our tests."], "caution": "Some of these results are doubtful; see the notes after them.", "values": {"static_permittivity": 6.35, "electronic_permittivity": 2.55, "ionic_permittivity": 3.8, "refractive_index": 1.6, "principal_refractive_indices": [1.587, 1.587, 1.614], "birefringence": 0.027, "reflectance_below_the_gap": 0.053, "electronic_polarisability_Å3_per_formula_unit": 11.1, "static_permittivity_tensor": [[6.28, 0, 0], [0, 6.28, 0], [0, 0, 6.48]], "electronic_permittivity_tensor": [[2.52, 0, 0], [0, 2.52, 0], [0, 0, 2.61]], "born_charges_e": [{"site": "Na", "mean": 1.1, "tensor": [[1.15, -0.04, 0], [0.04, 1.15, 0], [0, 0, 1.0]]}, {"site": "H1", "mean": 0.7, "tensor": [[0.27, 0.22, 0.36], [-0.02, 0.59, 0.43], [-0.06, 0.53, 1.23]]}, {"site": "H2", "mean": 0.79, "tensor": [[0.42, 0.26, 0.1], [0.59, 1.57, 0.24], [0.17, 0.3, 0.37]]}, {"site": "Te", "mean": 4.59, "tensor": [[4.46, -0.05, 0], [0.05, 4.46, 0], [0, 0, 4.84]]}, {"site": "O1", "mean": -1.38, "tensor": [[-1.23, 0.1, 0.45], [0.19, -1.19, -0.3], [0.43, -0.11, -1.73]]}, {"site": "O2", "mean": -1.54, "tensor": [[-1.68, -0.22, 0.15], [-0.34, -1.37, 0.5], [0.15, 0.41, -1.56]]}, {"site": "F", "mean": -1.37, "tensor": [[-1.67, 0.18, 0], [-0.18, -1.67, 0], [0, 0, -0.77]]}], "infrared_active_frequencies_cm-1": [132, 160, 172, 189, 206, 231, 251, 303, 331, 353, 404, 415, 634, 638, 657, 661, 686, 769, 916, 938, 1169, 1186, 1249, 1284, 2656, 3002, 3239, 3247], "permittivity_that_each_adds": [0.24, 0.26, 0.32, 0.11, 0.05, 1.31, 0.22, 0.31, 0.08, 0.06, 0.03, 0.06, 0.01, 0.09, 0.18, 0.02, 0.04, 0.02, 0.05, 0.04, 0.01, 0.0, 0.02, 0.04, 0.16, 0.0, 0.07, 0.02], "other_optical_frequencies_cm-1": [], "highest_polar_longitudinal_frequency_cm-1": 3365}, "structure": {"cell": {"a": 5.929, "c": 13.414}, "sites": [["Na", "3a", 0, 0, 0], ["H", "9b", 0.016, 0.5404, 0.8991], ["H", "9b", 0.1091, 0.4097, 0.463], ["Te", "3a", 0, 0, 0.3715], ["O", "9b", 0.0208, 0.7391, 0.2938], ["O", "9b", 0.0978, 0.3748, 0.1196], ["F", "3a", 0, 0, 0.8214]], "relaxed_in": "r²SCAN+rVV10", "starting_structure": "a calculated one from the Materials Project"}, "ground_state": {"method": "r²SCAN+rVV10", "program": "dft", "energy_above_hull_meV_per_atom": 0, "magnetic_order": "none"}, "notes_on_the_results": {"notes": ["Of the 3.80 that the ions add to the mean permittivity, 1.31 comes from the vibration at 231 cm⁻¹ (kinetic energy 42% F, 28% O and 25% Na), 0.32 from that at 172 cm⁻¹ (68% F and 22% O) and 0.31 from that at 303 cm⁻¹ (78% O and 17% Te). The lowest vibration that adds 0.1 or more is at 132 cm⁻¹ (75% Na), and adds 0.24. The polar vibrations' mean frequency, weighted by what each adds and taken over inverse squares, is 228 cm⁻¹.", "The lowest optical vibration's kinetic energy is 75% Na, and the highest one's 94% H.", "A proton lies in a short hydrogen bond, which harmonic vibrations describe poorly."], "on_the_method": {"known_error": "In our tests against measurements, in r²SCAN, electronic permittivities of main-group and closed-shell compounds were typically 4% too high (65 crystals), and static ones under 20 were 4% off (85, mostly measured at room temperature), but no tested crystal was molecular or hydrogen-bonded."}}, "run_times": {"this_property": ["r²SCAN+rVV10 finite-difference Γ-point phonons with their ground state (15 atoms, 4×4×4 k-mesh): 75 s on 16 vCPUs (AMD EPYC).", "r²SCAN DFPT permittivity and Born charges with their ground state (15 atoms, 4×4×4 k-mesh, further k-points of its own for the field's response): 8 s on 16 vCPUs (AMD EPYC).", "Together these used 22 vCPU-minutes."]}}